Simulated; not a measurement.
{"property": "adsorption energy", "adsorbate": "Cl2", "adsorbate_name": "chlorine", "adsorbate_formula": "Cl2", "surface": "bare C54-TiSi₂(001)", "series": ["Adsorption of the halogens on bare C54-TiSi₂(001), changing the halogen", "Adsorption of chlorinating gases on bare C54-TiSi₂(001), changing the gas", "Adsorption of Cl2 on bare silicides and aluminides, changing the compound"], "definition": "The energy of the slab with one adsorbate, less those of the relaxed clean slab and the free adsorbate, so that a negative one means binding. It has no zero-point, thermal or spin–orbit term.", "method": "Plane-wave PAW DFT, with a dipole correction and Gaussian smearing of 0.2 eV, extrapolated to none. r²SCAN+rVV10 relaxed the slabs at a cutoff of 570 eV with a shifted 2×2 mesh, and their energies are single points with a Γ-centred 3×3 mesh. rev-vdW-DF2, vdW-DF2, optB88-vdW and RPBE each relaxed the lowest structure and its references again, with no search of its own (so a looser form may be lower in it) and with the slab scaled to its own lattice, at 510 eV (570 for vdW-DF2 and optB88-vdW). The free adsorbate is in a box, at Γ with 0.01 eV of smearing. The DFT code's cutoffs are the middle of a smooth edge, and its single points have its search for lower electronic states. The slab's runs have no spin.", "slab": "The slab was cut from the bulk crystal, with 4 atomic layers. The lowest 2 are held at the bulk's places. Its cell has 32 Ti and 64 Si, and one adsorbate on one side, which is 0.64 per nm².", "search": "The learned potential PET-MAD with D3 and another learned potential proposed poses from 208 starts and 24 further moves. DFT took a few steps in 6 trials, and went on to relax 2. The search was for the whole molecule, and didn't look for its reactions, whose products may lie much lower. Starts were put in contact, so a barrier may lie between the gas and a structure here.", "known_errors": "This sort of face wasn't checked against measurements. On others r²SCAN+rVV10 mostly bound small adsorbates too strongly, with mean errors of 23% for atoms, radicals and CO on bare metals, 31% for other molecules there and 41% on bare conducting compounds. Against the RPA on its own structures, on Cu, Ru, Mo and TiN, r²SCAN+rVV10 bound molecules more strongly by 0.42 eV on average (44%, in 38 cases), and atoms and radicals by 0.45 eV (12%, in 17). rev-vdW-DF2 did so by 21% and 13%. In 70 random cases, two searches that were at least as thorough as this one differed by over 0.05 eV in five (by up to 1.2 eV, or about 50%), and in a sixth only one of them found a minimum with the molecule whole. So a lower structure is missed in a few per cent or more. In 25 cases, 1.3 to 2 times the area moved the energy by 0.02 eV on average (1%), and 0.19 at most. On ten metallic faces two more held layers moved CO's and O's energies by 0.06 eV on average (2%), and by 0.13 at most.", "notes": ["This four-layer slab takes a slight (2×1) distortion, which is calculated and not a measured one.", "The energies here count from a higher, metastable form."], "outcome": "No start stayed whole when DFT relaxed it, even one that began with no bond to the surface, so there is no value for the whole adsorbate. The rest is for the lowest product of those starts or of the same at other sites, which needn't be the lowest that there is.", "energy_of_that_product_eV": {"r²SCAN+rVV10": -6.03, "rev-vdW-DF2": -5.71, "vdW-DF2": null, "optB88-vdW": -5.79, "RPBE": -5.09}, "why_null": {"vdW-DF2": "The slab doesn't keep its form in that functional, where atoms of the clean one moved by up to 1.1 Å."}, "agreement": "The 4 functionals agree on the sign. They span 0.94 eV, or 16% of r²SCAN+rVV10's value.", "in_r²SCAN+rVV10": {"geometry": {"about": "A bond here is a distance within 0.4 Å of the sum of two covalent radii, or 0.3 Å with H.", "binding": "It is split into 2 × Cl (bonded to the surface's Ti). Within the adsorbate 1 Cl–Cl bond opened.", "bonds_to_the_surface": {"adsorbate Cl to surface Ti": {"ang": [2.26, 2.26], "bond_index_ICOBI": [0.81, 0.81]}}, "height_of_its_lowest_Cl_over_the_outermost_Si_and_Ti_ang": 2.42, "largest_move_in_the_slab_but_for_H_ang": {"Si": 0.33}, "shortest_distance_to_its_periodic_images_ang": 8.44}, "rVV10's_term_within_the_whole_eV": -0.21, "bader_charges_e": {"net_on_the_adsorbate's_atoms": -1.27, "at_its_closest_bonds_before_and_after": {"adsorbate Cl": [0.0, -0.64], "surface Ti": [1.23, 1.41]}}, "dipole_of_the_free_adsorbate_debye": 0.0, "work_function_clean_and_covered_eV": [3.84, 4.47], "d_band_centre_of_the_clean_site_from_the_fermi_level_eV": {"Ti": 0.96}, "structure": {"about": "In Å, from the slab's nearest atom, with z along the outward normal.", "cell_ang": [[12.547, 0.0, 0.0], [-1.763, 12.492, 0.0], [0.0, 0.0, 23.0]], "adsorbate": ["Cl -4.34 -1.61 2.26", "Cl -0.08 0.00 2.26"], "nearest_atoms_of_the_slab": ["Ti 0.00 0.00 0.00", "Ti -4.43 -1.60 0.00", "Si 0.87 -2.53 -0.18", "Si -5.30 0.92 -0.18", "Si -3.53 -4.30 -0.11", "Si -0.90 2.70 -0.11", "Si -1.70 -2.33 -0.22", "Si -2.73 0.72 -0.22", "Si 1.72 2.21 -0.21", "Si -6.15 -3.82 -0.21", "Si 2.78 -0.69 -0.21", "Si -7.21 -0.92 -0.21"]}}, "as_the_other_functionals_relaxed_it": {"rev-vdW-DF2": {"lattice_longer_by_percent": 0.6, "bond_from_its_Cl_to_Ti_ang": 2.26}, "optB88-vdW": {"lattice_longer_by_percent": 1.0, "bond_from_its_Cl_to_Ti_ang": 2.27}, "RPBE": {"lattice_longer_by_percent": 1.3, "bond_from_its_Cl_to_Ti_ang": 2.29}}, "orbital_levels_from_the_vacuum_eV": {"about": "An empty level within 1.2 eV of the vacuum is left out.", "r²SCAN+rVV10": {"free_adsorbate": {"highest_filled": -7.58, "lowest_empty": -4.12}}}, "runs_below": "They are those on the slab with its adsorbate, and any that ran out of memory. The references' had like inputs, and are left out with their warnings. The first steps were stopped after six on purpose, which the DFT code can call a failure.", "run_times": ["relaxations with a learned potential, and not DFT (98 atoms): 27 s on one shared H100.", "search for poses with the learned potential PET-MAD-S 1.6.0 and D3 (98 atoms): 692 s on 16 vCPUs (AMD EPYC).", "r²SCAN+rVV10 first steps from several poses in the DFT code, 2 runs (98 atoms): 405 to 763 s each on 8 vCPUs (AMD EPYC, Intel Xeon).", "r²SCAN+rVV10 relaxation, 2 runs (98 atoms): 125 to 1,146 s each on 8 vCPUs (AMD EPYC, Intel Xeon).", "run in the DFT code that needed more memory, 2 runs: 457 to 1,202 s each on 8 vCPUs (AMD EPYC, Intel Xeon).", "r²SCAN+rVV10 single point (98 atoms): 282 s on 16 vCPUs (AMD EPYC).", "rev-vdW-DF2 relaxation (98 atoms): 385 s on 8 vCPUs (Intel Xeon).", "rev-vdW-DF2 single point (98 atoms): 239 s on 8 vCPUs (Intel Xeon).", "vdW-DF2 relaxation (98 atoms): 466 s on 8 vCPUs (AMD EPYC).", "vdW-DF2 single point (98 atoms): 105 s on 8 vCPUs (AMD EPYC).", "optB88-vdW relaxation (98 atoms): 150 s on 8 vCPUs (AMD EPYC).", "optB88-vdW single point (98 atoms): 100 s on 8 vCPUs (AMD EPYC).", "RPBE relaxation (98 atoms): 116 s on 8 vCPUs (Intel Xeon).", "RPBE single point (98 atoms): 187 s on 8 vCPUs (Intel Xeon)."]}